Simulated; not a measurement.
{"formula": "Ti2(PO4)2(SO4)", "space_group": "Cc", "property": "band gap under pressure", "method": {"name": "r²SCAN, from cells of slightly less and more volume with the shape and atoms relaxed, at 0 K", "program": "dft", "known_error": "In our tests of r²SCAN on nine mostly stiff crystals without moments, the gap's dE/d ln V was on average 1.0 eV from the measured one and its dE/dP 7 meV per GPa, though a soft crystal's error per GPa can be many times that."}, "notes": ["The remaining notes are on the crystal's structure and ground state.", "In a wide-gap oxide of Ti, V, Nb, Ta, Mo or W, the gap in r²SCAN is typically 0 to 15% below the measured edge of absorption, by our tests."], "caution": "Some of these results are doubtful; see the notes after them.", "structure": {"cell": {"a": 14.789, "b": 8.528, "c": 8.81, "beta": 124.61}, "sites": [["Ti", "4a", 0, 0.2379, 0], ["Ti", "4a", 0.2217, 0.2526, 0.6522], ["P", "4a", 0.1106, 0.0309, 0.8253], ["P", "4a", 0.2507, 0.3929, 0.3306], ["S", "4a", 0.4645, 0.1032, 0.8201], ["O", "4a", 0.0404, 0.1354, 0.8626], ["O", "4a", 0.0285, 0.0678, 0.1553], ["O", "4a", 0.065, 0.3267, 0.4776], ["O", "4a", 0.1443, 0.3214, 0.169], ["O", "4a", 0.1859, 0.0738, 0.4898], ["O", "4a", 0.1778, 0.1346, 0.7841], ["O", "4a", 0.2603, 0.3678, 0.5113], ["O", "4a", 0.2504, 0.4298, 0.8008], ["O", "4a", 0.3486, 0.3174, 0.3429], ["O", "4a", 0.3726, 0.1761, 0.8177], ["O", "4a", 0.4625, 0.0664, 0.3444], ["O", "4a", 0.4525, 0.1305, 0.646]], "relaxed_in": "r²SCAN", "starting_structure": "a calculated one from the Materials Project"}, "values": {"gap_slope_with_pressure_meV_per_GPa": null, "gap_slope_with_log_volume_eV": null, "least_direct_gap_slope_with_log_volume_eV": null, "hydrostatic_bulk_modulus_GPa": null}, "ground_state": {"method": "r²SCAN", "program": "dft", "energy_above_hull_meV_per_atom": 0, "band_gap_eV": 3.11, "magnetic_order": "none"}, "notes_on_the_results": {"notes": ["Under pressure the structure rearranges, with atoms moving by up to 0.15 Å, so the numbers that follow may be far off, and don't count as results. With 2% less and more volume (steps of 0.02 in ln V), and the shape and atoms relaxed, the pressure changes by +1.15 and −1.23 GPa, which is a bulk modulus of 59.6 GPa. Each 1% of volume changes a by 0.10%, b by 0.02% and c by 0.50%, and the angles too. The r²SCAN gap changes by +47 meV when squeezed and by −46 meV when stretched, so dE/d ln V is −2.33 eV and dE/dP is 39.0 meV per GPa. The least direct gap changes by +54 meV when squeezed and by −56 meV when stretched, so its dE/d ln V is −2.76 eV and its dE/dP is 46.3 meV per GPa.", "Its elastic constants didn't settle whether the structure is mechanically stable, and these results are for it with its symmetry kept."]}, "run_times": {"this_property": ["r²SCAN relaxation in a fixed cell, 7 runs (34 atoms, 100 k-points): from 71 s to 1.9 min (both of those: 6 steps) on 16 vCPUs (AMD EPYC), summing to 11 min.", "r²SCAN single point with band energies, 3 runs (34 atoms, bands at 34 k-points): from 17 s to 23 s (both of those: 3×3×3 k-mesh) on 16 vCPUs (AMD EPYC), summing to 59 s.", "Together these used 3.1 vCPU-hours."]}}